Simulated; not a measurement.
{"formula": "BaRuAs", "space_group": "P4/nmm", "property": "orbital make-up of the electronic states", "method": {"name": "r²SCAN+rVV10, with Löwdin's projections of the states", "program": "our DFT code", "known_error": "In our tests on 61 crystals, our DFT code and VASP agreed within 0.05 eV on a centre and 1 point on a share nine times in ten, but another choice of orbitals often changes a share by 10 to 60% of itself, and typically moves a centre by 0.1 eV, or by 0.3 for an early metal's d and 0.7 for a metal's p."}, "notes": ["Our DFT code projects the states on free atoms' orbitals, made orthogonal by Löwdin's method, and our own script averages over energy, so counts and shares are approximate.", "A shell's centre is the mean energy of the middle 80% of its filled states, over all its element's atoms, and its marks are the means around their 10% and 90% points. Its count includes its share of the bonds, so a formally empty shell has one too.", "Energies are from the Fermi level, and states are counted down to −12 eV, or −17 for Ba 5p, As 4s and As 4p. A shell may have gaps between its marks, so its centre is a mean and needn't be a level. Weight in a distant band can pull a mark far out, and the centre too.", "Densities of states are of both spins, and are converged to about 5%, except beside narrow peaks and in dips. Those at the Fermi level are averaged over about 0.1 eV, so beside a steep edge they take in its tail.", "The rest of the states lies in shells that aren't named, such as most elements' outer s, or in no orbital, as between the atoms. Most metals' empty p shells aren't projected on, so their neighbours' counts and shares take in part of that weight.", "The empty d shell of Ba is projected on for the shares, and not for the counts.", "The d shell of Ba is wide enough to take in part of the neighbours' states, so its weight at the Fermi level can be too high.", "These states are calculated without spin–orbit coupling, which would split Ba 5p."], "structure": {"origin_choice": 2, "cell": {"a": 4.18, "c": 9.796}, "sites": [["Ba", "2c", 0.25, 0.25, 0.2884], ["Ru", "2a", 0.75, 0.25, 0], ["As", "2c", 0.25, 0.25, 0.8728]], "relaxed_in": "r²SCAN+rVV10", "starting_structure": "a calculated one from the Alexandria database"}, "values": {"filled_shells": {"Ba 5p": {"electrons_per_atom": 6.0, "centre_eV": -14.12, "lower_mark_eV": -14.5, "upper_mark_eV": -13.5}, "Ru 4d": {"electrons_per_atom": 7.6, "centre_eV": -2.38, "lower_mark_eV": -4.9, "upper_mark_eV": -0.7}, "As 4s": {"electrons_per_atom": 1.6, "centre_eV": -11.61, "lower_mark_eV": -12.7, "upper_mark_eV": -7.3}, "As 4p": {"electrons_per_atom": 3.8, "centre_eV": -3.95, "lower_mark_eV": -5.4, "upper_mark_eV": -1.5}}, "states_at_the_fermi_level_per_eV_per_atom": 0.62, "mean_states_per_eV_per_atom_in_ranges_from_the_fermi_level": {"−1.5 to 0 eV": 0.9, "−0.3 to 0 eV": 0.92, "0 to 0.3 eV": 0.4, "0 to 1.5 eV": 0.54}, "shares_at_the_fermi_level_percent": {"Ba 5d": 45, "Ru 4d": 32, "As 4p": 8, "As 4s": 1, "the rest": 15}, "states_at_the_fermi_level_per_eV_per_atom_of_its_element": {"Ba 5d": 0.84, "Ru 4d": 0.59, "As 4s": 0.013, "As 4p": 0.15}}, "ground_state": {"method": "r²SCAN+rVV10", "program": "our DFT code", "energy_above_hull_meV_per_atom": 150, "magnetic_order": "none"}, "notes_on_the_results": {"notes": ["Within 1.5 eV of the Fermi level the density of states, per eV and atom and averaged over about 0.1 eV, is highest (1.35) at −1.30 eV. It stays above half of that from −1.78 to −0.73 eV, which reaches beyond those 1.5 eV. Within 1.5 eV of the Fermi level it is lowest (0.36) at +0.25 eV."]}, "run_times": {"this_property": ["Our DFT code, r²SCAN+rVV10 single point with density of states, 2 runs (6 atoms, 324 k-points, 1,792-point k-mesh for the density of states): 20 s each on 16 vCPUs.", "Of these, the runs added for the analysis of the shells (methods run: r²SCAN+rVV10) used 5.3 vCPU-minutes.", "Of these, the runs added for the analysis of the Fermi level (methods run: r²SCAN+rVV10) used 5.3 vCPU-minutes.", "A calculation may also rest on runs that weren't added for it."]}}